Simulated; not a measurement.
{"formula": "TlGaSe2", "space_group": "C2/c", "property": "relaxed structure and ground state", "method": {"name": "LAK", "program": "VASP 6.6.1", "in_general": "The crystal is relaxed with density functional theory in VASP, a plane-wave PAW code, using LAK, a meta-GGA functional, with spin. DFT starts from a learned potential's guess (PET-MAD or PET-OMat) where that lies near the starting structure, and from the starting structure too where the guess goes far. A few collinear magnetic orders are tried wherever a moment survives, and the relaxation keeps the starting symmetry unless such an order lowers it. All this is at 0 K, for perfectly ordered crystals, without zero-point energy, spin–orbit coupling, a Hubbard U or long-range dispersion forces. VASP gives the energies, forces and stresses, and our own optimiser moves the atoms and the cell, with the stress corrected for the finite cutoff.", "caveats": ["Spin–orbit coupling, which is left out, may narrow this gap. In our tests on 202 insulators with thallium, pooled over methods from PBE and r²SCAN to hybrids and G₀W₀, it took 0.15 eV off the gap in the median, and up to 1.0."]}, "structure": {"cell": {"a": 11.062, "b": 11.037, "c": 16.192, "beta": 100.12}, "sites": [["Tl", "8f", 0.0513, 0.2034, 0.393], ["Tl", "8f", 0.2245, 0.4317, 0.1153], ["Ga", "8f", 0.1022, 0.1855, 0.6653], ["Ga", "8f", 0.1448, 0.4326, 0.8376], ["Se", "4e", 0, 0.4352, 0.25], ["Se", "4e", 0, 0.9504, 0.25], ["Se", "8f", 0.0475, 0.3052, 0.9299], ["Se", "8f", 0.2108, 0.0666, 0.5735], ["Se", "8f", 0.2426, 0.1912, 0.2473]], "relaxed_in": "LAK", "starting_structure": "a measured one from the Crystallography Open Database", "before_relaxation": {"space_group": "C2/c", "cell": {"a": 10.779, "b": 10.776, "c": 15.663, "beta": 99.99}, "sites": [["Tl", "8f", 0.0353, 0.1891, 0.386], ["Tl", "8f", 0.2156, 0.4377, 0.1136], ["Ga", "8f", 0.1, 0.191, 0.662], ["Ga", "8f", 0.145, 0.438, 0.839], ["Se", "4e", 0, 0.426, 0.25], ["Se", "4e", 0, 0.946, 0.25], ["Se", "8f", 0.048, 0.312, 0.938], ["Se", "8f", 0.207, 0.062, 0.571], ["Se", "8f", 0.238, 0.19, 0.248]]}}, "values": {"volume_Å3_per_atom": 30.41, "density_g_per_cm3": 5.9, "formation_energy_eV_per_atom": -0.744, "band_gap_eV": 2.1, "least_direct_gap_eV": 2.15, "magnetic_order": "none"}, "measured": ["Measured at an unlisted temperature: a = 10.779 Å, b = 10.776 Å, c = 15.663 Å and β = 99.99° (Johnsen et al., Chemistry of Materials, 2011; COD 4000782). The relaxed volume is 8.6% larger. In the measured cell, the relaxed fractional coordinates put every atom within 0.25 Å of its measured place."], "notes_on_the_results": {"notes": ["Relaxed TlGaSe₂: space group C2/c, 32 atoms in the primitive cell, 30.41 Å³ per atom, 5.90 g/cm³", "Neighbours: Tl1 has 7 Se at 3.43 to 3.63 Å [1 more Se at 4.26 Å]. Tl2 has 7 Se at 3.39 to 3.79 Å [1 more Se at 4.15 Å]. Ga1 and Ga2 have 4 Se at 2.43 to 2.45 Å [GaSe₄ tetrahedron, angles 105 to 113°]. Se1, Se2 and Se5 have 2 Ga at 2.43 to 2.44 Å (104 to 106° apart) and 4 Tl at 3.39 to 3.63 Å. Se3 and Se4 have 2 Ga at 2.44 to 2.45 Å (104 to 108° apart) and 3 Tl at 3.43 to 3.79 Å. The shortest Ga–Ga distance is 3.85 Å, Tl–Tl 3.91 Å and Tl–Ga 3.95 Å.", "DFT ends in this structure both from the starting structure and from a learned potential's guess.", "Formation energy: −0.744 eV per atom, from hcp Tl (space group P6_3/mmc), α-Ga (space group Cmce) and trigonal Se (space group P3_121).", "Magnetism: no moments survive from a start with parallel spins.", "Band gap (LAK): 2.10 eV, indirect, from Γ to a point near k = (0.29, 0, −0.54). At their nearest, the two edges' k-points lie 0.25 Å⁻¹ apart. The least direct gap is 2.15 eV, at a point near k = (0, 0.13, 0). Spin–orbit coupling, which is left out, may narrow this gap. In our tests on 202 insulators with thallium, pooled over methods from PBE and r²SCAN to hybrids and G₀W₀, it took 0.15 eV off the gap in the median, and up to 1.0. Here k is in the reciprocal axes of the conventional cell."]}, "run_times": {"this_calculation": ["The learned potential PET-MAD, first guess at the structure, which DFT may not use (32 atoms): 17 s on 4 vCPUs (Intel Xeon).", "VASP, LAK single point, 2 runs (32 atoms, 9 k-points, spin-polarised, light settings): 7.3 to 11 min each on 16 vCPUs.", "The learned potential PET-OMat, finite-difference Hessian to precondition DFT's relaxation, 4 runs (32 atoms): 10 to 17 s each on 4 vCPUs (AMD EPYC), summing to 56 s.", "VASP, LAK relaxation, 3 runs (32 atoms): from 85 min (4 k-points, 18 steps) to 3.7 h (9 k-points, 18 steps) on 16 vCPUs, summing to 7.9 h.", "VASP, LAK relaxation (32 atoms, 24 k-points, 25 steps): 2.0 h on 32 vCPUs (AMD EPYC).", "VASP, LAK single point with band energies (32 atoms, 12 k-points, bands at 95 k-points): 1.8 h on 16 vCPUs (AMD EPYC).", "Together these used 222 vCPU-hours."]}}